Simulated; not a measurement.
{"formula": "SrCoPuO5", "space_group": "C2/c", "property": "electric field gradients and quadrupole couplings", "method": {"name": "r²SCAN+U (U = 2.3 eV on Co and 1 eV on Pu)", "program": "dft", "known_error": "In our tests on 74 crystals, none a known magnet or with a U, 83 quadrupole couplings lay typically 10% from the measured ones, but small ones can be far off, and in four salts with nearly degenerate d orbitals Fe's Mössbauer splittings were mostly 1.6 to 3 times too large."}, "notes": ["The gradients are for atoms at rest. Vzz is the tensor's principal value of largest size. A coupling is the size of eQVzz/h, for the isotope's tabulated quadrupole moment Q (Stone, IAEA, INDC(NDS)-0833, 2021). A site's number counts its element's sites in the structure's order.", "Spin–orbit coupling is left out, which can move the gradients at and beside Pu. In our tests it moved some heavy elements' by next to nothing, and Bi's in Bi₂Se₃ by over half.", "The gradients are those of the magnetic state, whose order, uneven filling of the orbitals or slight distortion can give a site a gradient or an asymmetry that the structure's symmetry forbids. Where it makes a site's atoms differ, the largest is given. An NQR line leaves out the hyperfine field of that order, which would split it.", "The remaining notes are on the crystal's structure and ground state.", "In our tests on oxides, the gap in r²SCAN with a U missed measured ones by 0.5 eV on average, and was about as often too wide as too narrow.", "r²SCAN+U can choose the wrong magnetic order, or give one to a crystal that really has none."], "caution": "The crystal's structure or ground state is in some doubt; see the notes after the results.", "values": {"sites": {"Sr": {"Vzz_1e21_V_per_m2": 13.0, "asymmetry": 0.25, "isotope": "87Sr", "quadrupole_coupling_size_MHz": 96.1, "highest_NQR_line_MHz": 15.9}, "Co": {"Vzz_1e21_V_per_m2": 2.7, "asymmetry": 0.22, "Vzz_axis": "at 45° to its shortest bond (to O)", "isotope": "59Co", "quadrupole_coupling_size_MHz": 27.4, "highest_NQR_line_MHz": 5.84}, "Pu": {"Vzz_1e21_V_per_m2": null}, "O1": {"Vzz_1e21_V_per_m2": 3.82, "asymmetry": 0.3, "isotope": "17O", "quadrupole_coupling_size_MHz": 2.36, "highest_NQR_line_MHz": 0.697}, "O2": {"Vzz_1e21_V_per_m2": 4.52, "asymmetry": 0.65, "isotope": "17O", "quadrupole_coupling_size_MHz": 2.8, "highest_NQR_line_MHz": 0.784}, "O3": {"Vzz_1e21_V_per_m2": 5.55, "asymmetry": 0.33, "isotope": "17O", "quadrupole_coupling_size_MHz": 3.44, "highest_NQR_line_MHz": 1.01}}}, "structure": {"cell": {"a": 7.036, "b": 9.595, "c": 7.939, "beta": 114.72}, "sites": [["Sr", "4e", 0, 0.3283, 0.25], ["Co", "4e", 0, 0.6882, 0.25], ["Pu", "4a", 0, 0, 0], ["O", "4e", 0, 0.0738, 0.25], ["O", "8f", 0.0992, 0.2005, 0.5996], ["O", "8f", 0.1965, 0.4497, 0.9095]], "relaxed_in": "r²SCAN+U (U = 2.3 eV on Co and 1 eV on Pu)", "starting_structure": "a calculated one from the Alexandria database"}, "ground_state": {"method": "r²SCAN+U", "program": "dft", "energy_above_hull_meV_per_atom": 135, "magnetic_order": "ferromagnetic"}, "notes_on_the_results": {"notes": ["In 10²¹ V/m², Vzz comes out as −23.5 (asymmetry 0.28) at Pu. That isn't given as a value, since the f shell may be partly filled, and this calculation can't be relied on for which of its orbitals are filled.", "By Löwdin's projections, Co's d orbitals hold 7.22 electrons, and dxy + dx²−y² − (dxz + dyz)/2 − dz² is +0.06, with z along the axis of Vzz. These counts move charge from anions to cations, so they compare only between sites with like neighbours, and to about 0.03 electron. A positive imbalance makes Vzz more positive, but uneven p orbitals, which aren't counted, often outweigh it.", "The remaining notes are on the crystal's structure and ground state.", "The ground state's moments on plutonium are the spins alone, without the orbital moments that spin–orbit coupling brings. The real moments on plutonium, and their order, may be quite different, or they may vanish.", "The electrons with a U may settle in several states, and this is the lowest that a search found in this cell."]}, "run_times": {"this_property": ["r²SCAN+U single point with electric field gradients (16 atoms, 160 k-points, spin-polarised): 65 s on 16 vCPUs (Intel Xeon).", "r²SCAN+U single point (16 atoms, 160 k-points, spin-polarised): 86 s on 16 vCPUs (Intel Xeon).", "Together these used 40 vCPU-minutes."]}}